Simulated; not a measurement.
{"formula": "HgBeTe2", "space_group": "I-42d", "property": "large polarons", "method": {"name": "r²SCAN+rVV10, by Fröhlich's model and Feynman's solution of it, from the band masses, the Born charges and the vibrations at Γ, with the response to a field in r²SCAN", "program": "dft", "known_error": "In our tests on six simple semiconductors and halides, the electrons' coupling lay within 20% of the value that follows from measurements in five (listed by Devreese, arXiv:cond-mat/0004497) and was half of it in CuCl (whose measured phonon we took from memory), and holes, edges of d or f bands and compounds of Pb, Bi or Po weren't tested."}, "notes": ["Spin–orbit coupling is left out. Where an edge is made of the levels of Hg or Te, other than s levels, it can change that carrier's mass severalfold, and the other values change with the mass.", "Masses are in electron masses, at the polar phonons' energy from each band edge, and α is the Fröhlich coupling. The model leaves out short-range forces, which can trap a carrier whatever its α.", "Here k is in the reciprocal vectors of the cell that is given.", "The remaining notes are on the crystal's structure and ground state.", "The gap in r²SCAN+rVV10 is typically 20 to 30% too narrow, by our tests.", "With spin–orbit coupling a gap in r²SCAN+rVV10 is usually too narrow, so it needn't be nearer the real one than the gap without."], "caution": "Some of these results are doubtful; see the notes after them.", "structure": {"cell": {"a": 6.127, "c": 11.804}, "sites": [["Hg", "4a", 0, 0, 0], ["Be", "4b", 0, 0, 0.5], ["Te", "8d", 0.3021, 0.25, 0.125]], "relaxed_in": "r²SCAN+rVV10", "starting_structure": "a calculated one from the Alexandria database"}, "values": {"electron_frohlich_coupling": null, "electron_polaron_binding_meV": null, "electron_polaron_mass_m_e": null, "hole_frohlich_coupling": null, "hole_polaron_binding_meV": null, "hole_polaron_mass_m_e": null, "mean_longitudinal_polar_phonon_meV": null}, "ground_state": {"method": "r²SCAN+rVV10", "program": "dft", "energy_above_hull_meV_per_atom": 13, "magnetic_order": "none"}, "notes_on_the_results": {"notes": ["A polar vibration is so soft that the coupling depends on small errors in the forces. The lowest polar one lies at 32 cm⁻¹, and its kinetic energy is 72% Hg and 27% Te. Adding (2.5 meV)² to the square of each vibration's energy changes the coupling by more than our limit of 8%.", "ε∞ is 9.46 and ε₀ is 14.6, and 1/ε∞ − 1/ε₀, as a mean over directions, is 0.0376. The longitudinal polar modes that screen most lie between 7 and 56 meV. One mean stands for them only roughly. Of all this, only ε∞ counts as a value.", "Electrons, at a point near k = (0, 0, 0.4): the conductivity mass is 0.33, and α uses ⟨√m⟩² = 0.41. Summed over the polar modes, α is 0.83, and with a mean phonon of 14 meV the length √(ħ/2mω) is 25.4 Å. The polaron is bound by 12.0 meV, and its mass is 0.40. With the band's anisotropy, the coupling is taken to add to the polaron's mass as α = 1.02 would in a round band. By direction and band, the masses run from about 0.23 to 2.6 or more, so one mass stands for them only roughly. None of these numbers for the electrons counts as a value, since they rest on that soft vibration, and since in r²SCAN+rVV10 another valley at the zone-boundary point k = (0.5, 0.5, 0), or a flat stretch of the band, lies within 0.05 eV of their edge, and the model leaves that out.", "Holes, at Γ: the conductivity mass is 0.31, and α uses ⟨√m⟩² = 0.35. Summed over the polar modes, α is 0.71, and with a mean phonon of 15 meV the length √(ħ/2mω) is 27.1 Å. The polaron is bound by 10.7 meV, and its mass is 0.37. With the band's anisotropy, the coupling is taken to add to the polaron's mass as α = 0.89 would in a round band. By direction and band, the masses run from about 0.13 to 0.62 or more, so one mass stands for them only roughly. None of these numbers for the holes counts as a value, since they rest on that soft vibration.", "With so narrow a calculated gap, ε∞ and a light band's mass can be far off, and the polarons' values with them."]}, "run_times": {"this_property": ["r²SCAN+rVV10 finite-difference Γ-point phonons with their ground state (8 atoms, 5×5×5 k-mesh): 49 s on 16 vCPUs (AMD EPYC).", "r²SCAN DFPT permittivity and Born charges with their ground state (8 atoms, 5×5×5 k-mesh, 7×7×7 k-mesh for the density and further k-points of its own for the field's response): 41 s on 16 vCPUs (AMD EPYC).", "r²SCAN+rVV10 single point with band energies, 5 runs (8 atoms, 75 k-points): from 10 s (bands at 4 k-points) to 18 s (bands at 49 k-points) on 4 vCPUs (AMD EPYC), summing to 67 s.", "Together these used 28 vCPU-minutes."]}}